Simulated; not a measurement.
{"formula": "Y2ZnSe4", "space_group": "Fd-3m", "property": "electric field gradients and quadrupole couplings", "method": {"name": "r²SCAN+rVV10", "program": "dft", "known_error": "In our tests on 74 crystals, 83 quadrupole couplings of various elements lay typically 10% from the measured ones, and within 25% four times in five, though small ones can be far off."}, "notes": ["The gradients are for atoms at rest. Vzz is the tensor's principal value of largest size.", "The remaining notes are on the crystal's structure and ground state.", "A real form can lie above another if it is made at high pressure or temperature. DFT can also misrank two forms, as r²SCAN puts rutile above anatase, and hcp Co above bcc."], "caution": "The crystal's structure or ground state is in some doubt; see the notes after the results.", "values": {"sites": {"Y": {"Vzz_1e21_V_per_m2": 2.14, "asymmetry": 0.0}, "Zn": {"Vzz_1e21_V_per_m2": 0.0}, "Se": {"Vzz_1e21_V_per_m2": 14.8, "asymmetry": 0.0, "Vzz_axis": "along ⟨111⟩ (towards a neighbouring Zn)"}}}, "structure": {"origin_choice": 2, "cell": {"a": 11.412}, "sites": [["Y", "16c", 0, 0, 0], ["Zn", "8b", 0.375, 0.375, 0.375], ["Se", "32e", 0.2492, 0.2492, 0.2492]], "relaxed_in": "r²SCAN+rVV10", "starting_structure": "a calculated one from the Materials Project"}, "ground_state": {"method": "r²SCAN+rVV10", "program": "dft", "energy_above_hull_meV_per_atom": 47, "magnetic_order": "none"}, "notes_on_the_results": {"notes": ["Among the atoms of Se, Vzz lies along 4 different directions.", "By Löwdin's projections, Se's p orbital along the axis of Vzz holds 1.58 electrons, and the two across it 1.65 each on average. These counts move charge from anions to cations, so they compare only between sites with like neighbours, and to about 0.03 electron. In our tests an imbalance of under 0.2 electron followed the gradient poorly.", "The remaining notes are on the crystal's structure and ground state.", "Another structure of this formula, one built by analogy with a form of Y₂ZnS₄, in space group Pnma, lies 24 meV per atom below the crystal.", "At its size, the gap in r²SCAN+rVV10 is typically 20 to 40% too narrow, by our tests, and can be under half the real one."]}, "run_times": {"this_property": ["r²SCAN+rVV10 single point with electric field gradients (14 atoms, 5×5×5 k-mesh): 19 s on 4 vCPUs (AMD EPYC).", "r²SCAN+rVV10 single point (14 atoms, 5×5×5 k-mesh): 22 s on 4 vCPUs (AMD EPYC).", "Together these used 2.7 vCPU-minutes."]}}